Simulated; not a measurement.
{"formula": "TiVB", "space_group": "Cmcm", "property": "magnetic ground state among collinear orders", "method": {"name": "r²SCAN", "program": "dft", "known_error": "On metals of V to Ni other than oxides and halides in our tests, it told rightly whether a magnet has a net moment or is an antiferromagnet in 82 of 96, made strong magnets' net moments 14% too large on average, and gave moments to 13 of 22 that have no magnetic order. Its competing phases and elements may have used any of our builds. Put on one zero, their energies agreed within 0.13 meV per atom in nine of ten, but about one magnetic run in fifty ended in another state."}, "notes": ["The moments are spins alone, and a site's is that within a sphere whose radius is about 0.4 of its atom's shortest bond.", "Plain r²SCAN's moments in the antiferromagnetic metals that we tested were about right where the measured ones are large, but 1 to 2 μB too high where those are about 2 μB or less. Plain r²SCAN also gives moments, small or large, to many metals that have no magnetic order."], "caution": "Some of these results are doubtful; see the notes after them.", "structure": {"cell": {"a": 3.215, "b": 14.563, "c": 3.044}, "sites": [["Ti", "4c", 0, 0.086, 0.25], ["V", "4c", 0, 0.2984, 0.25], ["B", "4c", 0, 0.4676, 0.25]], "relaxed_in": "r²SCAN", "starting_structure": "a calculated one from the Alexandria database"}, "values": {"magnetic_order": "antiferromagnetic", "kind_of_order_is_decided_in_this_method": true, "net_moment_μB_per_formula_unit": 0.0, "site_moments_μB": {"Ti": [0.05, -0.05], "V": [1.4, -1.4]}, "list_of_orders": [{"order": "the ground state's order (spins opposed in half of the V–V pairs at 2.62 Å, all at 3.21 Å, half at 6.07 Å and none at 6.09 Å)", "energy_meV_per_magnetic_atom": -100}, {"order": "spins opposed in half of the V–V pairs at 2.62 Å, none at 3.21 Å, half at 6.07 Å and none at 6.09 Å (1.1 μB on V)", "energy_meV_per_magnetic_atom": -8.8}, {"order": "parallel spins (0.8 μB on V)", "energy_meV_per_magnetic_atom": 0}, {"order": "spins opposed in none of the V–V pairs at 2.62 Å, none at 3.21 Å, all at 6.07 Å and none at 6.09 Å (0.7 μB on V)", "energy_meV_per_magnetic_atom": 2.5}]}, "ground_state": {"method": "r²SCAN", "program": "dft", "energy_above_hull_meV_per_atom": 63}, "notes_on_the_results": {"notes": ["By their coarse meshes of k-points, the list's energies can be several meV off.", "Spins are opposed in half of the V–V pairs at 2.62 Å and in all at 3.04 Å. The spins form alternating (111) layers, 2.2 Å apart.", "This is the lowest state found from 17 collinear starts. The list's distances and energies, per V, are from rougher runs with fewer k-points, on one structure close to the final one. With the two compared states relaxed and with the full k-points, this state lies 53 meV per V below the state without moments."]}}